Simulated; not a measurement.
{"formula": "Sr2InZrO6", "space_group": "P2_1/c", "property": "Bader charges", "method": {"name": "r²SCAN, with Bader's analysis of the density", "program": "our DFT code", "known_error": "In our tests on over 100 crystals, our DFT code's and VASP's mean charges of an element differed by 0.01 e in the median, and by about 0.3 e at most, in perchlorates, where our DFT code's match a calculation with all the electrons."}, "notes": ["A Bader charge is not an oxidation state: in a salt it's usually smaller, and in an alloy it also counts how the atoms share the space.", "Our own script averages the atoms' charges, and gives any maximum of the density on a bond between two like atoms of a non-metal or metalloid to those atoms.", "Electrons between the atoms, as in an electride, count as an atom's unless the density has a maximum there.", "The remaining notes are on the crystal's structure and ground state.", "r²SCAN can give a metal moments that are too large, or that the real one lacks, and can choose the wrong order."], "caution": "The crystal's structure or ground state is in some doubt; see the notes after the results.", "structure": {"cell": {"a": 5.804, "b": 5.877, "c": 10.063, "beta": 125.1}, "sites": [["Sr", "4e", 0.2399, 0.0376, 0.7489], ["In", "2a", 0, 0, 0], ["Zr", "2d", 0.5, 0, 0.5], ["O", "4e", 0.1747, 0.2084, 0.4597], ["O", "4e", 0.25, 0.7168, 0.4573], ["O", "4e", 0.3324, 0.0229, 0.2536]], "relaxed_in": "r²SCAN", "starting_structure": "a calculated one from the Alexandria database"}, "values": {"mean_charges_e": {"Sr": 1.63, "In": 1.97, "Zr": 2.62, "O": -1.31}, "mean_basin_volumes_Å3": {"Sr": 16.5, "In": 11.2, "Zr": 9.9, "O": 14.4}}, "ground_state": {"method": "r²SCAN", "program": "our DFT code", "energy_above_hull_meV_per_atom": 106, "magnetic_order": "ferromagnetic", "kind_of_order_is_decided_in_this_method": false}, "notes_on_the_results": {"notes": ["The remaining notes are on the crystal's structure and ground state.", "The crystal's carriers and moments are those of holes in its anions' p bands. A functional without exact exchange spreads such holes too far, and so can a hybrid on the same symmetric structure. A real crystal would probably trap them, on single anions or in bonds between two, and not be a magnetic metal."]}, "run_times": {"this_property": ["Our DFT code, r²SCAN single point with Bader charges (20 atoms, 300 k-points, spin-polarised): 74 s on 16 vCPUs (AMD EPYC)."]}}